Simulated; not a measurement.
{"formula": "Sr6Si2NF", "space_group": "Fm-3m", "property": "band gap under pressure", "method": {"name": "r²SCAN+rVV10, from cells of slightly less and more volume with the shape and atoms relaxed, at 0 K", "program": "dft", "known_error": "In our tests of r²SCAN on nine mostly stiff crystals without moments, the gap's dE/d ln V was on average 1.0 eV from the measured one and its dE/dP 7 meV per GPa, though a soft crystal's error per GPa can be many times that."}, "caution": "The crystal's structure or ground state is in some doubt; see the notes after the results.", "values": {"gap_slope_with_pressure_meV_per_GPa": -36.7, "gap_slope_with_log_volume_eV": 1.68, "least_direct_gap_slope_with_log_volume_eV": 1.68, "hydrostatic_bulk_modulus_GPa": 45.8}, "structure": {"cell": {"a": 10.157}, "sites": [["Sr", "24e", 0.2434, 0, 0], ["Si", "8c", 0.25, 0.25, 0.25], ["N", "4a", 0, 0, 0], ["F", "4b", 0.5, 0.5, 0.5]], "relaxed_in": "r²SCAN+rVV10", "starting_structure": "a calculated one from the Alexandria database"}, "ground_state": {"method": "r²SCAN+rVV10", "program": "dft", "energy_above_hull_meV_per_atom": 20, "band_gap_eV": 0.18, "magnetic_order": "none"}, "notes_on_the_results": {"notes": ["With 1% less and more volume (steps of 0.01 in ln V), and the shape and atoms relaxed, the pressure changes by +0.47 and −0.45 GPa, which is a bulk modulus of 45.8 GPa.", "The r²SCAN+rVV10 gap changes by −17 meV when squeezed and by +17 meV when stretched, so dE/d ln V is 1.68 eV and dE/dP is −36.7 meV per GPa.", "The gap stays direct, so the least direct gap has nearly the same slope.", "The remaining notes are on the crystal's structure and ground state.", "In r²SCAN+rVV10, a gap as narrow as this crystal's is often half the real one, or less."]}, "run_times": {"this_property": ["r²SCAN+rVV10 relaxation in a fixed cell, 3 runs (10 atoms, 6×6×6 k-mesh): from 7 s (2 steps) to 8 s (3 steps) on 16 vCPUs (AMD EPYC), summing to 23 s.", "r²SCAN+rVV10 single point with band energies, 3 runs (10 atoms, 5×5×5 k-mesh, bands at 32 k-points): 13 to 20 s each on 4 vCPUs (AMD EPYC), summing to 53 s.", "Together these used 9.7 vCPU-minutes."]}}